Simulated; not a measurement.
{"formula": "Mn2CuGa4", "space_group": "I4/mmm", "property": "magnetocrystalline anisotropy and orbital moments", "method": {"name": "r²SCAN with spin–orbit coupling, in the projected form, by second variation, summed by tetrahedra, without the spins' canting", "program": "dft", "known_error": "On 20 ferromagnetic metals in our tests, given their measured structures and orders, it had the measured easy direction for 16 and the anisotropy constant within a factor of two for 10, but another order can reverse its sign. r²SCAN has no unique form for spins that can tilt. On 60 random magnets with small cells, in the DFT code but with smearing, older PAW data and coarser k-meshes, the spin–orbit part in its multicollinear form, which we trust less, differed from the projected form's by a median of 21%, and had the other sign for 6."}, "notes": ["The anisotropy field is 2K/M, the magnetic hardness is √(K/μ₀M²), and the bound on the energy product is for a coercivity as large as that field.", "The anisotropy is for 0 K, and includes the dipolar energy. We haven't tested the orbital moments against measurements.", "The remaining notes are on the crystal's structure and ground state.", "r²SCAN can give a metal moments that are too large, or that the real one lacks, and can choose the wrong order."], "caution": "The crystal's structure or ground state is in some doubt; see the notes after the results.", "values": {"anisotropy_constant_MJ_per_m3": 0.26, "anisotropy_energy_meV_per_magnetic_atom": 0.087, "easy_axis": "c", "direction_is_clear_of_the_k_point_error": true, "anisotropy_field_T": 0.98, "magnetic_hardness_parameter": 0.85, "bound_on_the_energy_product_kJ_per_m3": 92, "spin_magnetisation_T": 0.68, "orbital_moments_μB": {"spins along c": {"Mn": 0.012, "Cu": 0.002}, "spins along a": {"Mn": 0.014, "Cu": 0.004}}}, "structure": {"cell": {"a": 6.068, "c": 5.704}, "sites": [["Mn", "4c", 0, 0.5, 0], ["Cu", "2a", 0, 0, 0], ["Ga", "8f", 0.25, 0.25, 0.25]], "relaxed_in": "r²SCAN", "starting_structure": "a calculated one from the Alexandria database"}, "ground_state": {"method": "r²SCAN", "program": "dft", "energy_above_hull_meV_per_atom": 79, "magnetic_order": "ferromagnetic", "kind_of_order_is_decided_in_this_method": false}, "notes_on_the_results": {"notes": ["Spin–orbit coupling is added to the collinear state by second variation. In r²SCAN the spin moments within atomic spheres are Mn 3.24, Cu −0.03, Ga −0.09 μB.", "The easy axis is c. Spins at right angles to it, along a, cost 0.087 meV per magnetic atom more, so K = 0.265 MJ/m³, to within about 0.020 from the k-points and how they are summed.", "In meV per magnetic atom, the energy along a less that along c is made of +0.028 from spin–orbit coupling in second variation with smearing, +0.008 from removing the smearing and +0.051 from the dipolar fields between the atoms (without a sample's shape). Half the change in each element's spin–orbit energy is Mn +0.011, Cu −0.003, Ga +0.019. That splits what two elements cause together equally between them, and would add up to the first part if second order were exact.", "Orbital moments are means over a site's atoms, projected on orthogonalised (Löwdin) atomic orbitals, in second variation, and positive where parallel to the atom's spin.", "The dipolar part is summed over the spin density of the run without spin–orbit coupling. It leaves out each atom's field on itself, taking an atom to be all the points that lie nearest to it. With touching spheres as the atoms, it would be +0.047 meV per magnetic atom, in place of +0.051.", "In its projected form, r²SCAN sees the spin density only along the direction that is being tested, so a tilt of the spins away from that direction has no exchange field. Symmetry lets the spins cant when they lie along some of these directions. The projected form leaves out the energy of that canting, which can exceed the whole anisotropy, and reverse its sign.", "The finest k-mesh has 2,744 points. The directions' energies are summed on it by tetrahedra, which have no smearing but converge more slowly with the k-mesh. The density, the spin and orbital moments and the elements' shares have a Gaussian smearing of 0.1 eV. The PAW data and the cutoff, of 528 eV, are the defaults of the DFT code.", "The remaining notes are on the crystal's structure and ground state.", "The magnetic order is undecided, since the lowest states are too close to rank with confidence."]}, "run_times": {"this_property": ["r²SCAN single point (7 atoms, 7×7×7 k-mesh, spin-polarised): 12 s on 4 vCPUs (Intel Xeon).", "NumPy and SciPy, dipolar sum over the spin density: 4 s on 4 vCPUs (Intel Xeon).", "r²SCAN single point with force-theorem magnetic anisotropy, continued from the converged state (7 atoms, 7×7×7 k-mesh, 14×14×14 k-mesh for the non-self-consistent bands, spin-polarised): 1.9 min on 4 vCPUs (Intel Xeon).", "Together these used 8.5 vCPU-minutes."]}}